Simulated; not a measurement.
{"formula": "Sr4Ni3O9", "space_group": "P321", "property": "electric field gradients and quadrupole couplings", "method": {"name": "r²SCAN+U (U = 2.4 eV on Ni)", "program": "our DFT code", "known_error": "In our tests on 74 crystals, none a known magnet or with a U, 83 quadrupole couplings lay typically 10% from the measured ones, but small ones can be far off, and in four salts with nearly degenerate d orbitals Fe's Mössbauer splittings were mostly 1.6 to 3 times too large."}, "notes": ["The gradients are for atoms at rest. Vzz is the tensor's principal value of largest size. A coupling is the size of eQVzz/h, for the isotope's tabulated quadrupole moment Q (Stone, IAEA, INDC(NDS)-0833, 2021). A site's number counts its element's sites in the structure's order.", "The gradients are those of the magnetic state, whose order, uneven filling of the orbitals or slight distortion can give a site a gradient or an asymmetry that the structure's symmetry forbids. Where it makes a site's atoms differ, the largest is given. An NQR line leaves out the hyperfine field of that order, which would split it.", "The remaining notes are on the crystal's structure and ground state.", "In our tests on oxides of divalent Mn or Ni, the gap in r²SCAN with a U was mostly too narrow, by up to 1.8 eV.", "r²SCAN+U can choose the wrong magnetic order, or give one to a crystal that really has none."], "caution": "Some of these results are doubtful; see the notes after them.", "values": {"sites": {"Sr1": {"Vzz_1e21_V_per_m2": 5.72, "asymmetry": 0.49, "isotope": "87Sr", "quadrupole_coupling_size_MHz": 42.2, "highest_NQR_line_MHz": 6.9}, "Sr2": {"Vzz_1e21_V_per_m2": 5.49, "asymmetry": 0.44, "isotope": "87Sr", "quadrupole_coupling_size_MHz": 40.5, "highest_NQR_line_MHz": 6.64}, "Sr3": {"Vzz_1e21_V_per_m2": 3.58, "asymmetry": 0.84, "isotope": "87Sr", "quadrupole_coupling_size_MHz": 26.4, "highest_NQR_line_MHz": 4.14}, "Ni1": {"Vzz_1e21_V_per_m2": 6.89, "asymmetry": 0.0, "isotope": "61Ni", "quadrupole_coupling_size_MHz": 27.0, "highest_NQR_line_MHz": 13.5}, "Ni2": {"Vzz_1e21_V_per_m2": 1.31, "asymmetry": 0.0, "isotope": "61Ni", "quadrupole_coupling_size_MHz": 5.12, "highest_NQR_line_MHz": 2.56}, "Ni3": {"Vzz_1e21_V_per_m2": 0.39, "asymmetry": 0.0, "isotope": "61Ni", "quadrupole_coupling_size_MHz": 1.53, "highest_NQR_line_MHz": 0.765}, "Ni4": {"Vzz_1e21_V_per_m2": 1.09, "asymmetry": 0.0, "isotope": "61Ni", "quadrupole_coupling_size_MHz": 4.27, "highest_NQR_line_MHz": 2.14}, "Ni5": {"Vzz_1e21_V_per_m2": 7.01, "asymmetry": 0.0, "isotope": "61Ni", "quadrupole_coupling_size_MHz": 27.4, "highest_NQR_line_MHz": 13.7}, "O1": {"Vzz_1e21_V_per_m2": -11.4, "asymmetry": 0.05, "Vzz_axis": "at right angles to c", "isotope": "17O", "quadrupole_coupling_size_MHz": 7.05, "highest_NQR_line_MHz": 2.11}, "O2": {"Vzz_1e21_V_per_m2": 10.6, "asymmetry": 0.55, "Vzz_axis": "towards a neighbouring Ni", "isotope": "17O", "quadrupole_coupling_size_MHz": 6.56, "highest_NQR_line_MHz": 1.87}, "O3": {"Vzz_1e21_V_per_m2": -10.6, "asymmetry": 0.08, "Vzz_axis": "at right angles to c", "isotope": "17O", "quadrupole_coupling_size_MHz": 6.54, "highest_NQR_line_MHz": 1.96}, "O4": {"Vzz_1e21_V_per_m2": 11.5, "asymmetry": 0.5, "Vzz_axis": "towards a neighbouring Ni", "isotope": "17O", "quadrupole_coupling_size_MHz": 7.14, "highest_NQR_line_MHz": 2.05}, "O5": {"Vzz_1e21_V_per_m2": 12.2, "asymmetry": 0.32, "Vzz_axis": "towards a neighbouring Ni", "isotope": "17O", "quadrupole_coupling_size_MHz": 7.54, "highest_NQR_line_MHz": 2.22}}}, "structure": {"cell": {"a": 9.453, "c": 7.771}, "sites": [["Sr", "3e", 0.3601, 0, 0], ["Sr", "3f", 0.3323, 0, 0.5], ["Sr", "6g", 0.0245, 0.6923, 0.2497], ["Ni", "1a", 0, 0, 0], ["Ni", "2c", 0, 0, 0.3407], ["Ni", "2d", "1/3", "2/3", 0.0966], ["Ni", "2d", "1/3", "2/3", 0.417], ["Ni", "2d", "1/3", "2/3", 0.7467], ["O", "3f", 0.8499, 0, 0.5], ["O", "6g", 0.0134, 0.165, 0.8005], ["O", "6g", 0.1731, 0.5197, 0.2572], ["O", "6g", 0.1818, 0.6733, 0.559], ["O", "6g", 0.1834, 0.6832, 0.9581]], "relaxed_in": "r²SCAN+U (U = 2.4 eV on Ni)", "starting_structure": "a calculated one from the Materials Project"}, "ground_state": {"method": "r²SCAN+U", "program": "our DFT code", "energy_above_hull_meV_per_atom": 0, "magnetic_order": "ferrimagnetic", "kind_of_order_is_decided_in_this_method": false}, "notes_on_the_results": {"notes": ["By Löwdin's projections, O1's p orbital along the axis of Vzz holds 1.82 electrons, and the two across it 1.55 each on average; O4's p orbital along the axis of Vzz holds 1.45 electrons, and the two across it 1.76 each on average; O5's p orbital along the axis of Vzz holds 1.45 electrons, and the two across it 1.77 each on average. These counts move charge from anions to cations, so they compare only between sites with like neighbours, and to about 0.03 electron. In our tests such counts followed large changes of a gradient, but not always those of about 10%.", "The gradient at Ni1, Ni2, Ni3, Ni4 and Ni5 is less sure than the known error says. In our repeats of gradients over 0.3 × 10²¹ V/m² that passed our other checks, our DFT code's and VASP's sizes differed by over a quarter at 17 of 48 sites of Ni and 12 of 44 of Ir, against 4% of all others.", "Where the asymmetry is near 1, Vzz's sign and axis say little.", "The remaining notes are on the crystal's structure and ground state.", "The magnetic order is undecided, since the lowest states are too close to rank with confidence."]}, "run_times": {"this_property": ["Our DFT code, r²SCAN+U single point with electric field gradients (48 atoms, 72 k-points, spin-polarised): 4.4 min on 16 vCPUs (AMD EPYC).", "Our DFT code, r²SCAN+U single point (48 atoms, 72 k-points, spin-polarised): 3.8 min on 16 vCPUs (AMD EPYC).", "Together these used 2.2 vCPU-hours."]}}